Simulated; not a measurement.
{"formula": "Sr2CuSi", "space_group": "Amm2", "property": "electric field gradients and quadrupole couplings", "method": {"name": "r²SCAN", "program": "dft", "known_error": "In our tests on 74 crystals, none a known magnet or with a U, 83 quadrupole couplings lay typically 10% from the measured ones, but small ones can be far off, and in four salts with nearly degenerate d orbitals Fe's Mössbauer splittings were mostly 1.6 to 3 times too large."}, "notes": ["The gradients are for atoms at rest. Vzz is the tensor's principal value of largest size. A coupling is the size of eQVzz/h, for the isotope's tabulated quadrupole moment Q (Stone, IAEA, INDC(NDS)-0833, 2021). A site's number counts its element's sites in the structure's order.", "The gradients are those of the magnetic state, whose order, uneven filling of the orbitals or slight distortion can give a site a gradient or an asymmetry that the structure's symmetry forbids. Where it makes a site's atoms differ, the largest is given. An NQR line leaves out the hyperfine field of that order, which would split it."], "caution": "Some of these results are doubtful; see the notes after them.", "values": {"sites": {"Sr1": {"Vzz_1e21_V_per_m2": 3.83, "asymmetry": 0.87, "isotope": "87Sr", "quadrupole_coupling_size_MHz": 28.3, "highest_NQR_line_MHz": 4.41}, "Sr2": {"Vzz_1e21_V_per_m2": 2.54, "asymmetry": 0.45, "isotope": "87Sr", "quadrupole_coupling_size_MHz": 18.7, "highest_NQR_line_MHz": 3.07}, "Cu": {"Vzz_1e21_V_per_m2": -7.12, "asymmetry": 0.06, "Vzz_axis": "along a", "isotope": "63Cu", "quadrupole_coupling_size_MHz": 37.9, "highest_NQR_line_MHz": 18.9}, "Si": {"Vzz_1e21_V_per_m2": 2.43, "asymmetry": 0.26}}}, "structure": {"cell": {"a": 4.398, "b": 4.871, "c": 10.52}, "sites": [["Sr", "2a", 0, 0, 0], ["Sr", "2b", 0.5, 0, 0.2924], ["Cu", "2a", 0, 0, 0.6831], ["Si", "2b", 0.5, 0, 0.6024]], "relaxed_in": "r²SCAN", "starting_structure": "a calculated one from the Alexandria database"}, "ground_state": {"method": "r²SCAN", "program": "dft", "energy_above_hull_meV_per_atom": 54, "magnetic_order": "antiferromagnetic"}, "notes_on_the_results": {"notes": ["By Löwdin's projections, Cu's d orbitals hold 9.73 electrons, and dxy + dx²−y² − (dxz + dyz)/2 − dz² is +0.08, with z along the axis of Vzz. These counts move charge from anions to cations, so they compare only between sites with like neighbours, and to about 0.03 electron. A positive imbalance makes Vzz more positive, but uneven p orbitals, which aren't counted, often outweigh it.", "At Sr1, Sr2 and Si, a coarser mesh of k-points may change the gradient by up to a quarter, or by 0.04 × 10²¹ V/m² where it is small.", "Where the asymmetry is near 1, Vzz's sign and axis say little.", "The remaining notes are on the crystal's structure and ground state.", "Another structure of this formula, one from Alexandria in space group R3m, lies 50 meV per atom below the crystal.", "Each spin is spread over several atoms or lies between them. The spin density's absolute value adds up to 0.43 μB per formula unit, and the moments within atomic spheres, without their signs, to 0.03. The state that counts as parallel spins has a net moment of 0.43 μB per formula unit. DFT often gives a metal weak moments that the real one lacks, so this one's may not be real.", "Another opposed order of its spins, which wasn't relaxed, may lie as low, and would have somewhat different moments and bands."]}, "run_times": {"this_property": ["r²SCAN single point with electric field gradients, 2 runs (8 atoms, spin-polarised): 7.4 min (864 k-points) and 11 min (1,920 k-points) on 4 vCPUs (Intel Xeon).", "r²SCAN single point with electric field gradients, 2 runs (8 atoms, spin-polarised): 3.0 min (864 k-points) and 5.7 min (1,920 k-points) on 16 vCPUs (Intel Xeon).", "r²SCAN single point (8 atoms, 1,024 k-points, spin-polarised): 4.4 min on 4 vCPUs (Intel Xeon).", "r²SCAN single point (8 atoms, 1,024 k-points, spin-polarised): 2.3 min on 16 vCPUs (Intel Xeon).", "Together these used 4.5 vCPU-hours."]}}